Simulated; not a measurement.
{"formula": "In4BiTe2", "space_group": "I4_1/amd", "property": "electric field gradients and quadrupole couplings", "method": {"name": "r²SCAN+rVV10", "program": "dft", "known_error": "In our tests on 74 crystals, 83 quadrupole couplings of various elements lay typically 10% from the measured ones, and within 25% four times in five, though small ones can be far off."}, "notes": ["The gradients are for atoms at rest. Vzz is the tensor's principal value of largest size. A coupling is the size of eQVzz/h, for the isotope's tabulated quadrupole moment Q (Stone, IAEA, INDC(NDS)-0833, 2021, and for Bi arXiv:2503.19488). The gradients are calculated with harder PAW data than usual, which can change the gradients at elements other than Bi by about a tenth.", "Spin–orbit coupling is left out, which can move the gradients at and beside In, Bi and Te. In our tests it moved some heavy elements' by next to nothing, and Bi's in Bi₂Se₃ by over half."], "caution": "Some of these results are doubtful; see the notes after them.", "structure": {"origin_choice": 2, "cell": {"a": 9.704, "c": 9.618}, "sites": [["In", "16h", 0, 0.0661, 0.1787], ["Bi", "4a", 0, 0.75, 0.125], ["Te", "8d", 0, 0, 0.5]], "relaxed_in": "r²SCAN+rVV10", "starting_structure": "a calculated one from the Alexandria database"}, "values": {"sites": {"In": {"Vzz_1e21_V_per_m2": -5.05, "asymmetry": 0.71, "isotope": "115In", "quadrupole_coupling_size_MHz": 94.2, "highest_NQR_line_MHz": 15.0}, "Bi": {"Vzz_1e21_V_per_m2": -30.3, "asymmetry": 0.0, "Vzz_axis": "along c", "isotope": "209Bi", "quadrupole_coupling_size_MHz": 309, "highest_NQR_line_MHz": 51.5}, "Te": {"Vzz_1e21_V_per_m2": 19.0, "asymmetry": 0.24}}}, "ground_state": {"method": "r²SCAN+rVV10", "program": "dft", "energy_above_hull_meV_per_atom": 124, "magnetic_order": "none"}, "notes_on_the_results": {"notes": ["At Bi, a coarser mesh of k-points changes the gradient by 6%.", "By Löwdin's projections, Bi's p orbital along the axis of Vzz holds 1.15 electrons, and the two across it 1.03 each on average. These counts move charge from anions to cations, so they compare only between sites with like neighbours, and to about 0.03 electron. In our tests an imbalance of under 0.2 electron followed the gradient poorly.", "At In and Te, a coarser mesh of k-points may change the gradient by up to a quarter, or by 0.04 × 10²¹ V/m² where it is small."]}, "run_times": {"this_property": ["r²SCAN+rVV10 single point with electric field gradients, 2 runs (14 atoms, 800 eV cutoff): 32 s (192 k-points) and 45 s (8×8×8 k-mesh) on 16 vCPUs (AMD EPYC).", "r²SCAN+rVV10 single point (14 atoms, 192 k-points): 19 s on 16 vCPUs (AMD EPYC).", "Together these used 26 vCPU-minutes."]}}